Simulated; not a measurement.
{"formula": "Yb", "space_group": "Fm-3m", "property": "relaxed structure and ground state", "method": {"name": "MS2", "program": "VASP 6.6.1", "in_general": "The crystal is relaxed with density functional theory in VASP, a plane-wave PAW code, using MS2, a meta-GGA functional, with spin. DFT starts from a learned potential's guess (PET-MAD or PET-OMat) where that lies near the starting structure, and from the starting structure too where the guess goes far. A few collinear magnetic orders are tried wherever a moment survives, and the relaxation keeps the starting symmetry unless such an order lowers it. All this is at 0 K, for perfectly ordered crystals, without zero-point energy, spin–orbit coupling, a Hubbard U or long-range dispersion forces. VASP gives the energies, forces and stresses, and our own optimiser moves the atoms and the cell, with the stress corrected for the finite cutoff. In our tests, runs on one structure settled in states up to 0.17 eV per atom apart, and volumes were up to 8% too small."}, "notes": ["Yb's 4f electrons are in the valence. Functionals often place such levels poorly, and we haven't tested MS2 on them."], "structure": {"cell": {"a": 5.056}, "sites": [["Yb", "4a", 0, 0, 0]], "relaxed_in": "MS2", "starting_structure": "a measured one from the Crystallography Open Database", "before_relaxation": {"space_group": "Fm-3m", "cell": {"a": 5.486}, "sites": [["Yb", "4a", 0, 0, 0]]}}, "values": {"volume_Å3_per_atom": 32.31, "density_g_per_cm3": 8.89, "formation_energy_eV_per_atom": 0.0, "band_gap_eV": 0.0, "magnetic_order": "none"}, "measured": ["Measured at an unlisted temperature: a = 5.486 Å (Spedding et al., Acta Crystallographica, 1956; COD 9010997). The relaxed volume is 21.7% smaller."], "notes_on_the_results": {"notes": ["Relaxed Yb: space group Fm-3m, 1 atom in the primitive cell, 32.31 Å³ per atom, 8.89 g/cm³", "Neighbours: Yb has 12 Yb at 3.58 Å [cuboctahedron].", "Formation energy: 0.000 eV per atom, from fcc Yb (space group Fm-3m).", "Magnetism: no moments. No lower state came from starting with parallel spins.", "Band gap (MS2): none, so it is a metal. The density of states at the Fermi level, averaged over about 0.1 eV, is 1.07 per eV per atom."]}, "run_times": {"this_calculation": ["VASP, MS2 single point, 3 runs (1 atom, light settings): from 47 s (11×11×11 k-mesh) to 2.8 min (11×11×11 k-mesh, spin-polarised) on 4 vCPUs (AMD EPYC), summing to 4.8 min.", "The learned potential PET-OMat, finite-difference Hessian to precondition DFT's relaxation, 3 runs (1 atom): 5 to 10 s each on 4 vCPUs (AMD EPYC), summing to 23 s.", "VASP, MS2 relaxation, 3 runs (1 atom): from 2.4 min (11×11×11 k-mesh, 3 steps) to 14 min (6×6×6 k-mesh, 7 steps) on 4 vCPUs (AMD EPYC), summing to 23 min.", "VASP, MS2 single point with band energies (1 atom, 11×11×11 k-mesh, bands at 132 k-points): 2.9 min on 4 vCPUs (AMD EPYC).", "Together these used 2.1 vCPU-hours."]}}